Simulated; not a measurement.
{"formula": "Tl2O3", "space_group": "Ia-3", "property": "relaxed structure and ground state", "method": {"name": "r²SCAN+D4", "program": "dft", "in_general": "The crystal is relaxed with density functional theory in a plane-wave PAW code, using r²SCAN+D4, with spin. That is r²SCAN, a meta-GGA functional, with the D4 correction for dispersion forces. DFT starts from a learned potential's guess (PET-MAD or PET-OMat) where that lies near the starting structure, and from the starting structure too where the guess goes far. A few collinear magnetic orders are tried wherever a moment survives, and the relaxation keeps the starting symmetry unless such an order lowers it. All this is at 0 K, for perfectly ordered crystals, without zero-point energy, spin–orbit coupling or a Hubbard U. D4 adds an attraction between pairs of atoms, whose strength goes by their elements, their numbers of neighbours and their estimated charges, and a term for triples. For many elements the pairs' strength can change abruptly with the number of neighbours, which put steps of up to 40 meV per atom in the energies of their measured crystals as we scaled the cells. Such steps turned up with Be, Na, Mg, K, Ca, Cr, Mn, Fe, Co, Ni, Rb, Sr, Tc, Ru, Pd, In, Sn, Cs, Ba, Eu, Re, Os, Tl and Pb, though seldom with some of them. Smaller ones, of up to about 7 meV per atom, also turned up with some of the other elements, most often Mo and W."}, "notes": ["The dispersion term of r²SCAN+D4 can change abruptly with an atom's number of neighbours. As we scaled measured crystals' cells, this put steps of up to 13 meV per atom in the energies of some with Tl. We didn't check this crystal or its elements' references for such a step. One could make its cell and energy wrong."], "values": {"volume_Å3_per_atom": 14.79, "density_g_per_cm3": 10.25, "formation_energy_eV_per_atom": -0.832, "band_gap_eV": 0.0, "magnetic_order": "none"}, "structure": {"cell": {"a": 10.578}, "sites": [["Tl", "8a", 0, 0, 0], ["Tl", "24d", 0.2829, 0, 0.25], ["O", "48e", 0.0958, 0.1389, 0.6327]], "relaxed_in": "r²SCAN+D4", "starting_structure": "a measured one from the Crystallography Open Database", "before_relaxation": {"space_group": "Ia-3", "cell": {"a": 10.536}, "sites": [["Tl", "8a", 0, 0, 0], ["Tl", "24d", 0.2843, 0, 0.25], ["O", "48e", 0.1069, 0.1482, 0.6397]]}}, "measured": ["Measured at an unlisted temperature: a = 10.536 Å (Berastegui et al., Solid State Sciences 6, 433, 2004; COD 1535188). The relaxed volume is 1.2% larger. In the measured cell, the relaxed fractional coordinates put every atom within 0.17 Å of its measured place. One Tl atom's 6 nearest O in the measured crystal lie at a mean of 2.42 Å, and in the relaxed one the same atoms lie at a mean of 2.27 Å. Either the calculation or the measurement may be at fault, since published coordinates are often much less sure than the cell."], "notes_on_the_results": {"notes": ["Relaxed Tl₂O₃: space group Ia-3, 40 atoms in the primitive cell, 14.79 Å³ per atom, 10.25 g/cm³", "Neighbours: Tl1 has 6 O at 2.27 Å [TlO₆ octahedron, angles 81 to 99°]. Tl2 has 6 O (2 at 2.22, 2 at 2.30 and 2 at 2.31 Å). O has 4 Tl at 2.22 to 2.31 Å. The shortest Tl–Tl distance is 3.50 Å.", "DFT ends in this structure both from the starting structure and from a learned potential's guess.", "Formation energy: −0.832 eV per atom, from hcp Tl (space group P6_3/mmc) and O₂ molecules.", "Magnetism: no moments survive from a start with parallel spins.", "Band gap (r²SCAN+D4): none, or under 0.05 eV, as the valence and conduction bands touch or nearly do. The density of states at the Fermi level, averaged over about 0.1 eV, is 0.05 per eV per atom."]}, "run_times": {"this_calculation": ["The learned potential PET-MAD, first guess at the structure, which DFT may not use (40 atoms): 13 s on 4 vCPUs (Intel Xeon).", "r²SCAN+D4 single point, 4 runs (40 atoms): from 7 s (3×3×3 k-mesh, spin-polarised) to 16 s (6×6×6 k-mesh) on 16 vCPUs, summing to 44 s.", "r²SCAN+D4 single point (40 atoms, 32 k-points, light settings): 10 s on 4 vCPUs (AMD EPYC).", "r²SCAN+D4 relaxation, 2 runs (40 atoms, 5 steps): 11 s (3×3×3 k-mesh) and 14 s (4×4×4 k-mesh) on 16 vCPUs (Intel Xeon).", "r²SCAN+D4 single point with band energies, 4 runs (40 atoms, 5×5×5 k-mesh): from 10 s (bands at 12 k-points) to 37 s (bands at 90 k-points) on 16 vCPUs (AMD EPYC), summing to 75 s.", "Together these used 40 vCPU-minutes."]}}